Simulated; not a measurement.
{"formula": "LaPt2As2", "space_group": "P4/nmm", "property": "plasma frequency and Fermi velocity", "method": {"name": "r²SCAN", "program": "The DFT code and BoltzTraP2 26.3.1", "known_error": "In our tests on 28 metals, its plasma frequencies missed the measured ones by 13% in the median and were mostly too high, most of all in the magnets Fe and FeSn, at 1.7 and 2.6 times the measured."}, "notes": ["BoltzTraP2 interpolated the bands from 660 irreducible k-points. The sums over the Fermi surface are at 300 K, without spin–orbit coupling. The plasma frequency is Drude's, unscreened. All electrons are taken to have one mean free path λ, which isn't calculated. Correlations that make electrons heavier are left out."], "structure": {"origin_choice": 2, "cell": {"a": 4.507, "c": 9.755}, "sites": [["La", "2c", 0.25, 0.25, 0.2481], ["Pt", "2a", 0.75, 0.25, 0], ["Pt", "2c", 0.25, 0.25, 0.6162], ["As", "2b", 0.75, 0.25, 0.5], ["As", "2c", 0.25, 0.25, 0.8708]], "relaxed_in": "r²SCAN", "starting_structure": "a calculated one from the Alexandria database"}, "values": {"plasma_frequency_eV": 3.85, "rms_fermi_velocity_1e5_m_per_s": 6.67, "resistivity_times_mean_free_path_1e-16_ohm_m2": 22.9, "lowest_plasma_frequency_eV": 2.5, "highest_plasma_frequency_eV": 4.37, "resistivity_times_mean_free_path_along_best_axis_1e-16_ohm_m2": 17.7, "resistivity_times_mean_free_path_along_worst_axis_1e-16_ohm_m2": 55.9}, "ground_state": {"method": "r²SCAN", "program": "dft", "energy_above_hull_meV_per_atom": 70, "magnetic_order": "none"}, "notes_on_the_results": {"notes": ["The plasma frequency is 4.37 eV in the ab plane and 2.50 along c, with a root mean square of 3.85. On their own k-mesh, these sums have 0.25 states per eV and atom at the Fermi level.", "The resistivity times λ is 17.7 × 10⁻¹⁶ Ω m² in the ab plane and 55.9 along c, with a harmonic mean of 22.9."]}, "run_times": {"this_property": ["r²SCAN single point with band energies (10 atoms, 216 k-points, bands at 50 k-points): 32 s on 4 vCPUs (Intel Xeon).", "r²SCAN single point with band energies, 6 runs (10 atoms, 216 k-points): from 10 s (bands at 264 k-points) to 57 s (bands at 660 k-points) on 16 vCPUs, summing to 2.4 min.", "BoltzTraP2, band interpolation and Boltzmann transport, 4 runs (10 atoms, 5 bands): from 3 s (50 irreducible k-points) to 7 s (660 irreducible k-points) on 4 vCPUs (Intel Xeon), summing to 19 s.", "Together these used 42 vCPU-minutes."]}}